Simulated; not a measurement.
{"formula": "Sr2(CN2)F2", "space_group": "P-3m1", "property": "large polarons", "method": {"name": "r²SCAN, by Fröhlich's model and Feynman's solution of it, from the band masses, the Born charges and the vibrations at Γ", "program": "dft", "known_error": "In our tests on six simple semiconductors and halides, the electrons' coupling lay within 20% of the value that follows from measurements in five (listed by Devreese, arXiv:cond-mat/0004497) and was half of it in CuCl (whose measured phonon we took from memory), and holes, edges of d or f bands and compounds of Pb, Bi or Po weren't tested."}, "notes": ["Masses are in electron masses, at the polar phonons' energy from each band edge, and α is the Fröhlich coupling. The model leaves out short-range forces, which can trap a carrier whatever its α.", "The remaining notes are on the crystal's structure and ground state.", "The gap in r²SCAN is typically 20 to 30% too narrow, by our tests."], "caution": "Some of these results are doubtful; see the notes after them.", "values": {"electron_frohlich_coupling": 3.29, "electron_polaron_binding_meV": 164, "electron_polaron_mass_m_e": 1.3, "hole_frohlich_coupling": 14.5, "hole_polaron_binding_meV": null, "hole_polaron_mass_m_e": null, "mean_longitudinal_polar_phonon_meV": 47}, "structure": {"cell": {"a": 4.032, "c": 8.355}, "sites": [["Sr", "2d", "1/3", "2/3", 0.2963], ["C", "1a", 0, 0, 0], ["N", "2c", 0, 0, 0.1472], ["F", "2d", "1/3", "2/3", 0.5962]], "relaxed_in": "r²SCAN", "starting_structure": "a calculated one, made by putting other elements into a structure from the Materials Project or the Crystallography Open Database and relaxing it with the learned potential PET-OMat"}, "ground_state": {"method": "r²SCAN", "program": "dft", "energy_above_hull_meV_per_atom": 7, "magnetic_order": "none"}, "notes_on_the_results": {"notes": ["ε∞ is 2.55 and ε₀ is 6.69, and 1/ε∞ − 1/ε₀, as a mean over directions, is 0.244. The longitudinal polar modes that screen most lie at about 44 meV.", "Electrons, at Γ: the conductivity mass is 0.61, and α uses ⟨√m⟩² = 0.62. Summed over the polar modes, α is 3.29, and with a mean phonon of 48 meV the length √(ħ/2mω) is 11.4 Å. The polaron is bound by 164 meV, and its mass is 1.3.", "Holes, at Γ: the conductivity mass is 14, and α uses ⟨√m⟩² = 12, over 2 bands. Summed over the polar modes, α is 14.52, and with a mean phonon of 48 meV the length √(ħ/2mω) is 2.6 Å. The polaron is bound by 1200 meV, and its mass is 15000. The bands' mixing, which is left out, would make the polaron heavier. By direction and band, the masses run from about 2.9 to 43 or more, so one mass stands for them only roughly. The polaron's binding and mass count as no value, since so strongly coupled a carrier may well trap itself and hop, which a large polaron's model doesn't describe."]}, "run_times": {"this_property": ["r²SCAN DFPT Γ-point phonons, permittivity and Born charges with their ground state (7 atoms, 108 k-points, further k-points of its own for the field's response): 12 s on 16 vCPUs (AMD EPYC).", "r²SCAN single point with band energies (7 atoms, 108 k-points, bands at 56 k-points): 5 s on 4 vCPUs (AMD EPYC).", "Together these used 3.5 vCPU-minutes."]}}